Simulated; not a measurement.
{"guest": "B", "face": "Rh(100)", "about": "B on the face and between the atoms under it. That bears on whether it gathers at the face of a growing film of Rh, or is buried in it.", "coverage": "1 B atom in the cell, or 1.7 on each nm²", "method": "Plane-wave PAW DFT in VASP 6.6.1, with its usual datasets at 450 eV. rev-vdW-DF2 made the structures, from the proposals of the learned potential PET-MAD. RPBE, BEEF-vdW and r²SCAN+rVV10 are single points on those, with all lengths scaled to each one's own lattice. The face is an ideal one, in a small cell with no other defect, and energies are electronic unless they say otherwise. The slab is Rh48, 9.4 Å thick with its lowest 16 atoms held, in a cell of 0.58 nm² by 23 Å. Its k-mesh is 3×3 for structures and 5×5 for energies, which are extrapolated from a Gaussian smearing of 0.2 eV, and have a dipole correction. The slab's runs have no spin, and each state was tested for a magnet from one start in rev-vdW-DF2. Against rev-vdW-DF2's, lengths are +1.2% in RPBE, +1.2% in BEEF-vdW, -0.3% in r²SCAN+rVV10. A depth is measured from the surface that a ball of radius 4 Å traces as it rolls over the film's nuclei. An atom is on the face where that is negative, shallow down to 2.15 Å, and deep from there to 4.3 Å.", "search": "PET-MAD relaxed 44 starts of the atom, on the face and under it, and found 5 minima that leave the other atoms on their sites. DFT relaxed the lowest few of each zone. A zone's state is the lowest that ended there. Any structure in which whole planes of the film had slid was set aside, even if lower, since these values are for the unfaulted film. PET-MAD then tried 4 bands between near minima, and 48 pushes of the atom. A top is the highest saddle that DFT converged on the lowest route that was found between two states, and was followed down on both sides. A route may begin at any site on the face whose depth is less than −0.8 Å, since moves along the face are taken to be easier. A lower state or route may exist, and a hop this near the face needn't have the bulk's barrier.", "known_errors": ["Our check against measurements, mostly quoted ones, had only lone atoms in pure metals, with no halogen and only two on a lattice site. It added the interstitials' zero-point energies. For the deepest H's energy against the enthalpy of solution in the bulk, in 14 cases (H), rev-vdW-DF2 was off by a mean 0.11 eV (24% of their mean size), and by 21% in the changes between them, which met our mark. The first figure is 42% in RPBE, 52% in BEEF-vdW and 23% in r²SCAN+rVV10. For the face's state against the deepest, beside the enthalpy of segregation, in 15 cases (C, S, Si and H), rev-vdW-DF2 was off by a mean 0.29 eV (23% of their mean size), and by 56% in the changes between them, which missed our mark. The first figure is 25% in RPBE, 25% in BEEF-vdW and 30% in r²SCAN+rVV10. Those on a lattice site were off by 0.70 eV (50%) and 0.75 eV (79%), against measurements that we had marked beforehand as weak.", "For the barriers against measured ones, most of which are of diffusion in the bulk and were set beside the inner hop's, in 15 cases (C, H, N and O), rev-vdW-DF2 was off by a mean 0.24 eV (18% of their mean size), and by 34% in the changes between them, which missed our mark. The first figure is 17% in RPBE, 19% in BEEF-vdW and 19% in r²SCAN+rVV10.", "In random samples, the differences between a case's states and tops moved by a mean 0.01 eV (1% of their mean size) and at most 0.10 eV, in 174 cases, with two more k-points each way in rev-vdW-DF2. Lone atoms' formation energies then moved by a mean 0.01 eV (1% of their mean size) and at most 0.14 eV, in 171 cases. The Bader charges' grid wasn't tested.", "Our DFT code, a second code with its own datasets, differed on the energies between states and tops by a mean 0.02 eV (1% of their mean size) and at most 0.14 eV, in 122 cases, and in r²SCAN+rVV10 by a mean 0.02 eV (1% of their mean size) and at most 0.15 eV, in 122 cases. It didn't repeat the formation energies.", "On lattice sites, a larger slab moved those differences in rev-vdW-DF2 by a mean 0.11 eV (13% of their mean size) and at most 0.53 eV, in 18 cases, and the formation energies by a mean 0.09 eV (5% of their mean size) and at most 0.59 eV, in 20 cases.", "Between the atoms, a larger slab moved those differences in rev-vdW-DF2 by a mean 0.08 eV (4% of their mean size) and at most 0.37 eV, in 9 cases, and the formation energies by a mean 0.05 eV (4% of their mean size) and at most 0.20 eV, in 9 cases.", "With three times the starts, on the same potential, 1 of 119 states and 1 of 15 tops were new or over 0.05 eV lower."], "states": {"on the face": {"formation_energy_eV": {"from": "BH3 less 3/2 H2, in the gas", "rev-vdW-DF2": -2.33, "RPBE": -2.1, "BEEF-vdW": -2.04, "r²SCAN+rVV10": -2.47, "range": "0.43 eV, 19% of their mean size", "signs": "agree"}, "in_rev-vdW-DF2": {"depth_Å": -0.87, "height_over_the_clean_face's_outermost_atoms_Å": 0.45, "nearest_neighbours_Å": {"Rh": [2.04, 2.04, 2.04, 2.04, 2.27]}, "bader_charge_e": 0.21, "largest_move_of_a_film_atom_Å": 0.14, "strain_energy_of_the_film_without_its_guests_on_the_structures_mesh_eV": 0.31, "wavenumbers_cm-1": "308 573 574", "it_and_its_neighbours_Å": "B 0.00 0.00 0.45; Rh 2.01 0.00 0.09; Rh -2.01 0.00 0.09; Rh 0.00 -2.01 0.09; Rh 0.00 2.01 0.09; Rh 0.00 0.00 -1.82"}}, "shallow": {"formation_energy_eV": {"from": "BH3 less 3/2 H2, in the gas", "rev-vdW-DF2": -1.25, "RPBE": -1.16, "BEEF-vdW": -1.22, "r²SCAN+rVV10": -1.25, "range": "0.09 eV, 7% of their mean size", "signs": "agree"}, "energy_over_that_on_the_face_eV": {"rev-vdW-DF2": 1.09, "RPBE": 0.95, "BEEF-vdW": 0.82, "r²SCAN+rVV10": 1.22, "range": "0.40 eV, 39% of their mean size", "signs": "agree"}, "in_rev-vdW-DF2": {"depth_Å": 1.77, "height_over_the_clean_face's_outermost_atoms_Å": -1.64, "nearest_neighbours_Å": {"Rh": [1.96, 2.03, 2.04, 2.04, 2.04, 2.12]}, "bader_charge_e": 0.39, "largest_move_of_a_film_atom_Å": 0.32, "strain_energy_of_the_film_without_its_guests_on_the_structures_mesh_eV": 0.95, "wavenumbers_cm-1": "594 622 623", "it_and_its_neighbours_Å": "B 0.00 0.00 -1.64; Rh 0.00 0.00 0.32; Rh 0.00 -2.03 -1.79; Rh -2.03 0.00 -1.79; Rh 2.03 0.00 -1.79; Rh 0.00 2.03 -1.79; Rh 0.00 0.00 -3.76"}}, "deep": {"formation_energy_eV": {"from": "BH3 less 3/2 H2, in the gas", "rev-vdW-DF2": -1.26, "RPBE": -1.17, "BEEF-vdW": -1.17, "r²SCAN+rVV10": -1.26, "range": "0.09 eV, 7% of their mean size", "signs": "agree"}, "energy_over_that_on_the_face_eV": {"rev-vdW-DF2": 1.07, "RPBE": 0.93, "BEEF-vdW": 0.87, "r²SCAN+rVV10": 1.21, "range": "0.34 eV, 33% of their mean size", "signs": "agree"}, "in_rev-vdW-DF2": {"depth_Å": 3.31, "height_over_the_clean_face's_outermost_atoms_Å": -3.67, "nearest_neighbours_Å": {"Rh": [2.03, 2.03, 2.03, 2.03, 2.05, 2.07]}, "bader_charge_e": 0.31, "largest_move_of_a_film_atom_Å": 0.21, "strain_energy_of_the_film_without_its_guests_on_the_structures_mesh_eV": 0.81, "wavenumbers_cm-1": "590 628 630", "it_and_its_neighbours_Å": "B 0.00 0.00 -3.67; Rh 0.00 -2.03 -3.69; Rh 2.03 0.00 -3.69; Rh -2.03 0.00 -3.69; Rh 0.00 2.03 -3.69; Rh 0.00 0.00 -1.62; Rh 0.00 0.00 -5.73"}}}, "barriers": {"rates": "By transition-state theory for one atom, at kT/h over the highest in free energy of the top and the two states, with no tunnelling or count of equivalent paths. Only that atom vibrates, harmonically and as in rev-vdW-DF2, with modes under 50 cm⁻¹ raised to that. At a top it has the two modes across its own motion.", "°C": [200, 300, 400], "from the face to the shallow state": {"route": "PET-MAD's route has 2 saddles, of which DFT tried the highest 2.", "inward": {"barrier_eV": {"rev-vdW-DF2": 1.32, "RPBE": 1.22, "BEEF-vdW": 1.17, "r²SCAN+rVV10": 1.41, "range": "0.24 eV, 19% of their mean size"}, "rev-vdW-DF2_zero_point_change_to_the_top_eV": -0.03, "rev-vdW-DF2_prefactor_at_300_°C_per_s": "1.1e+13", "log10_rate_constant_per_s": {"rev-vdW-DF2": [-0.7, 1.7, 3.4], "RPBE": [0.3, 2.6, 4.2], "BEEF-vdW": [0.9, 3.1, 4.6], "r²SCAN+rVV10": [-1.7, 0.9, 2.7], "range": [2.6, 2.2, 1.9]}}, "outward": {"barrier_eV": {"rev-vdW-DF2": 0.23, "RPBE": 0.28, "BEEF-vdW": 0.34, "r²SCAN+rVV10": 0.19, "range": "0.15 eV, 58% of their mean size"}, "rev-vdW-DF2_zero_point_change_to_the_top_eV": -0.05, "rev-vdW-DF2_prefactor_at_300_°C_per_s": "1.7e+13", "log10_rate_constant_per_s": {"rev-vdW-DF2": [11.3, 11.7, 12.0], "RPBE": [10.8, 11.3, 11.6], "BEEF-vdW": [10.1, 10.7, 11.1], "r²SCAN+rVV10": [11.7, 12.0, 12.2], "range": [1.6, 1.3, 1.1]}}, "top_in_rev-vdW-DF2": {"depth_Å": 0.37, "height_over_the_clean_face's_outermost_atoms_Å": -0.38, "nearest_neighbours_Å": {"Rh": [1.91, 2.02, 2.26, 2.27]}, "bader_charge_e": 0.4, "largest_move_of_a_film_atom_Å": 1.23, "strain_energy_of_the_film_without_its_guests_on_the_structures_mesh_eV": 1.69, "wavenumbers_cm-1": "203 766", "it_and_its_neighbours_Å": "B 0.00 0.00 -0.38; Rh -1.34 0.00 0.98; Rh 1.34 0.00 -1.89; Rh 1.25 -1.84 0.02; Rh 1.25 1.85 0.02"}, "minima_on_its_two_sides_in_rev-vdW-DF2": {"outer": {"is": "on the face", "depth_Å": -0.84, "eV_against_the_top_on_the_structures_mesh": -1.25}, "inner": {"is": "shallow", "depth_Å": 1.38, "eV_against_the_top_on_the_structures_mesh": -0.15}}}, "from the shallow state to the deep state": {"route": "PET-MAD's route has 1 saddle.", "inward": {"barrier_eV": {"rev-vdW-DF2": 1.91, "RPBE": 1.79, "BEEF-vdW": 1.87, "r²SCAN+rVV10": 1.91, "range": "0.12 eV, 6% of their mean size"}, "rev-vdW-DF2_zero_point_change_to_the_top_eV": -0.04, "rev-vdW-DF2_prefactor_at_300_°C_per_s": "1.1e+13", "log10_rate_constant_per_s": {"rev-vdW-DF2": [-6.9, -3.4, -0.9], "RPBE": [-5.7, -2.4, 0.0], "BEEF-vdW": [-6.5, -3.1, -0.6], "r²SCAN+rVV10": [-6.9, -3.4, -0.9], "range": [1.2, 1.0, 0.9]}}, "outward": {"barrier_eV": {"rev-vdW-DF2": 1.93, "RPBE": 1.81, "BEEF-vdW": 1.83, "r²SCAN+rVV10": 1.91, "range": "0.12 eV, 6% of their mean size"}, "rev-vdW-DF2_zero_point_change_to_the_top_eV": -0.04, "rev-vdW-DF2_prefactor_at_300_°C_per_s": "1.1e+13", "log10_rate_constant_per_s": {"rev-vdW-DF2": [-7.1, -3.5, -1.0], "RPBE": [-5.8, -2.5, -0.1], "BEEF-vdW": [-6.1, -2.7, -0.3], "r²SCAN+rVV10": [-7.0, -3.4, -0.9], "range": [1.3, 1.0, 0.9]}}, "top_in_rev-vdW-DF2": {"depth_Å": 1.83, "height_over_the_clean_face's_outermost_atoms_Å": -2.15, "nearest_neighbours_Å": {"Rh": [1.96, 2.0, 2.06, 2.26]}, "bader_charge_e": 0.42, "largest_move_of_a_film_atom_Å": 1.17, "strain_energy_of_the_film_without_its_guests_on_the_structures_mesh_eV": 2.61, "wavenumbers_cm-1": "398 751", "it_and_its_neighbours_Å": "B 0.00 0.00 -2.15; Rh 0.56 1.33 -0.83; Rh 0.20 -1.09 -3.81; Rh -1.76 -1.04 -1.84; Rh 2.03 -0.93 -1.80"}, "minima_on_its_two_sides_in_rev-vdW-DF2": {"outer": {"is": "shallow", "depth_Å": 1.75, "eV_against_the_top_on_the_structures_mesh": -1.91}, "inner": {"is": "deep", "depth_Å": 3.31, "eV_against_the_top_on_the_structures_mesh": -1.88}}}}, "run_times": ["rev-vdW-DF2 single points on a crystal at several volumes in VASP (1 atoms): 361 s on 16 vCPUs (AMD EPYC).", "RPBE single points on a crystal at several volumes in VASP (1 atoms): 28 s on 16 vCPUs (Intel Xeon).", "BEEF-vdW single points on a crystal at several volumes in VASP (1 atoms): 242 s on 16 vCPUs (Intel Xeon).", "r²SCAN+rVV10 single points on a crystal at several volumes in VASP (1 atoms): 82 s on 16 vCPUs (AMD EPYC).", "a search with the learned potential PET-MAD, 6 runs (48 to 49 atoms): 2 to 337 s each on 16 vCPUs (AMD EPYC, Intel Xeon).", "rev-vdW-DF2 relaxation of a slab in VASP, with the learned potential PET-MAD choosing the steps, 6 runs (48 to 49 atoms): 665 to 987 s each on 16 vCPUs (AMD EPYC, Intel Xeon).", "rev-vdW-DF2 single point on a slab in VASP, with Bader's charges by critic2, 7 runs (48 to 49 atoms): 640 to 1,408 s each on 16 vCPUs (AMD EPYC, Intel Xeon).", "RPBE, BEEF-vdW and r²SCAN+rVV10 single points on a slab in VASP, 6 runs (48 to 49 atoms): 4,046 to 5,717 s each on 16 vCPUs (AMD EPYC, Intel Xeon).", "rev-vdW-DF2 test for spin in VASP (48 atoms): 4,755 s on 16 vCPUs (AMD EPYC).", "rev-vdW-DF2 test for spin, force constants of a guest, and single point without it in VASP, 5 runs (49 atoms): 2,492 to 6,792 s each on 16 vCPUs (AMD EPYC).", "rev-vdW-DF2 search for a saddle in VASP, with the learned potential PET-MAD choosing the steps, 3 runs (49 atoms): 1,656 to 3,843 s each on 16 vCPUs (AMD EPYC, Intel Xeon).", "rev-vdW-DF2 relaxations from a saddle's two sides in VASP, with the learned potential PET-MAD choosing the steps, 2 runs (49 atoms): 1,667 to 2,936 s each on 16 vCPUs (AMD EPYC, Intel Xeon).", "rev-vdW-DF2 relaxation of a molecule, and its single points in four functionals, in VASP, 2 runs (2 to 4 atoms): 132 to 462 s each on 16 vCPUs (AMD EPYC)."]}